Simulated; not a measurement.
{"formula": "Li4Pt2AlGe", "space_group": "P-4m2", "property": "Bader charges", "method": {"name": "r²SCAN, with Bader's analysis of the density", "program": "our DFT code", "known_error": "In our tests on over 100 crystals, our DFT code's and VASP's mean charges of an element differed by 0.01 e in the median, and by about 0.3 e at most, in perchlorates, where our DFT code's match a calculation with all the electrons."}, "notes": ["A Bader charge is not an oxidation state: in a salt it's usually smaller, and in an alloy it also counts how the atoms share the space.", "Our own script averages the atoms' charges, and gives any maximum of the density on a bond between two like atoms of a non-metal or metalloid to those atoms.", "Electrons between the atoms, as in an electride, count as an atom's unless the density has a maximum there.", "The values leave out spin–orbit coupling."], "values": {"mean_charges_e": {"Li": 0.85, "Pt": -2.36, "Al": 1.51, "Ge": -0.17}, "mean_basin_volumes_Å3": {"Li": 3.2, "Pt": 33.1, "Al": 9.7, "Ge": 19.5}}, "structure": {"cell": {"a": 4.246, "c": 6.006}, "sites": [["Li", "1a", 0, 0, 0], ["Li", "1c", 0.5, 0.5, 0.5], ["Li", "2g", 0, 0.5, 0.255], ["Pt", "2g", 0, 0.5, 0.7499], ["Al", "1b", 0.5, 0.5, 0], ["Ge", "1d", 0, 0, 0.5]], "relaxed_in": "r²SCAN", "starting_structure": "a calculated one from the Open Quantum Materials Database"}, "ground_state": {"method": "r²SCAN", "program": "our DFT code", "energy_above_hull_meV_per_atom": 14, "magnetic_order": "none"}, "run_times": {"this_property": ["Our DFT code, r²SCAN single point with Bader charges (8 atoms, 768 k-points): 33 s on 4 vCPUs (Intel Xeon)."]}}